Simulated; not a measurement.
{"formula": "Tl5Te2Cl", "space_group": "I4/mcm", "property": "relaxed structure and formation energy", "method": {"name": "r²SCAN+rVV10", "program": "our DFT code", "known_error": "On compounds with a large volume per atom in our tests, it missed measured formation enthalpies by 0.06 eV per atom and volumes by 1.7% on average. Its competing phases and elements may have used one too. Put on one zero, their energies agreed within 0.13 meV per atom in nine of ten, but about one magnetic run in fifty ended in another state."}, "notes": ["A learned potential took the relaxation's first steps, and DFT finished it. No distortion of lower symmetry was looked for, except any that an order of spins or orbitals brings, so the crystal may be unstable against one.", "The values with spin–orbit coupling rest on a further run, with no atom moved. All the others leave it out. In our tests on six compounds, our DFT code and VASP differed by 0.01 eV per atom on average in the coupling's effect on the formation energy.", "The hull is built from a list of measured and predicted phases of these elements, in the same method. Most of those were relaxed by a learned potential and then loosely by DFT, which in a few left the potential's cell as it was.", "Without spin–orbit coupling, which lowers free atoms of Tl, Pb, Bi and Po, the cohesive energy is too high.", "A label such as Tl1 counts that element's sites, in the structure's order.", "The formation energy is relative to hcp Tl, trigonal Te and Cl₂ molecules.", "Its two gaps alone don't show whether spin–orbit coupling has inverted the bands."], "caution": "Some of these results are doubtful; see the notes after them.", "values": {"formation_energy_eV_per_atom": -0.552, "energy_above_hull_meV_per_atom": 8, "cohesive_energy_eV_per_atom": 2.81, "band_gap_eV": 0.12, "gap_is_direct": true, "least_direct_gap_eV": 0.12, "density_g_per_cm3": 8.51, "volume_Å3_per_atom": 32.03, "magnetic_order": "none", "formation_energy_with_spin_orbit_eV_per_atom": -0.487, "band_gap_with_spin_orbit_eV": 0.07, "least_direct_gap_with_spin_orbit_eV": 0.07, "dimensions_of_bonding": 3, "is_polar": false, "nearest_neighbours_Å": {"Tl–Cl": 3.16, "Tl–Te": 3.19}, "neighbours": {"Tl1": "2 Cl at 3.16 Å and 4 Te at 3.40 Å [TlCl₂Te₄ octahedron]", "Tl2": "3 Te (1 at 3.19 and 2 at 3.38 Å), 4 Tl (1 at 3.50, 2 at 3.57 and 1 at 3.78 Å) and 2 Cl at 3.63 Å", "Te": "8 Tl (2 at 3.19, 4 at 3.38 and 2 at 3.40 Å)", "Cl": "10 Tl (2 at 3.16 and 8 at 3.63 Å, the nearest two 180° apart)"}, "lowest_mixture_of_other_formulas": [{"formula": "Tl2Te", "space_group": "C2/c", "share_of_atoms": 0.75, "formation_energy_eV_per_atom": -0.342, "structure_is_from": "the Materials Project"}, {"formula": "TlCl", "space_group": "Pm-3m", "share_of_atoms": 0.25, "formation_energy_eV_per_atom": -1.214, "structure_is_from": "the Materials Project"}], "energy_above_that_mixture_meV_per_atom": 8}, "measured": ["Measured: formation enthalpy -377.1 kJ/mol (298 K, EMF)."], "structure": {"cell": {"a": 8.999, "c": 12.658}, "sites": [["Tl", "4c", 0, 0, 0], ["Tl", "16l", 0.1487, 0.6487, 0.1564], ["Te", "8h", 0.3448, 0.8448, 0], ["Cl", "4a", 0, 0, 0.25]], "relaxed_in": "r²SCAN+rVV10", "before_relaxation": {"source": "a calculated one from the Materials Cloud three-dimensional crystals database, as copied in the data set Massive Atomic Diversity", "space_group": "I4/mcm", "cell": {"a": 8.899, "c": 12.531}, "sites": [["Tl", "4c", 0, 0, 0], ["Tl", "16l", 0.1482, 0.6482, 0.1565], ["Te", "8h", 0.346, 0.846, 0], ["Cl", "4a", 0, 0, 0.25]]}}, "notes_on_the_results": {"notes": ["With a gap as narrow as this crystal's, r²SCAN+rVV10 can put the wrong valley lowest, as it does in Ge.", "Through its 4 Te and 2 Cl, Tl1 shares faces with 8 Tl, and corners with 22 Tl (Tl–Cl/Te–Tl 109 to 180°). Through its 3 Te and 2 Cl, Tl2 shares faces with 3 Tl, edges with 7 Tl, and corners with 16 Tl (Tl–Cl/Te–Tl 59 to 145°).", "Another structure of this formula, one built by analogy with a form of Tl₅Se₂Cl, in space group P4/ncc, lies 6 meV per atom below the crystal. That structure has a formation energy of −0.558 eV per atom and 32.3 Å³ per atom, and is listed with 32 atoms in its primitive cell. On its own mesh of k-points, that structure's gap is 0.4 eV in r²SCAN+rVV10 (a full calculation, which looks between those k-points, may find it up to 1 eV narrower, or closed).", "The relaxed crystal is itself among the listed phases, one built by analogy with a form of Tl₅Te₂Br.", "No moments survive from a start with parallel spins.", "The band gap is direct, at Γ.", "In r²SCAN+rVV10, a gap as narrow as this crystal's is often half the real one, or less."]}, "run_times": {"relaxation_and_ground_state": ["Our DFT code, r²SCAN+rVV10 single point, 4 runs (16 atoms): from 9 s (3×3×3 k-mesh, light settings) to 16 s (16 k-points, spin-polarised) on 4 vCPUs (AMD EPYC), summing to 51 s.", "Our DFT code, r²SCAN+rVV10 relaxation, 2 runs (16 atoms, 75 k-points): 14 s (6 steps) and 14 s (2 steps) on 16 vCPUs (AMD EPYC).", "Our DFT code, r²SCAN+rVV10 single point with band energies (16 atoms, 75 k-points, bands at 34 k-points): 16 s on 16 vCPUs (AMD EPYC).", "Our DFT code, r²SCAN+rVV10 single point with band energies, 2 runs (16 atoms, 75 k-points, bands at 3 k-points): 17 s each on 4 vCPUs (AMD EPYC).", "Our DFT code, r²SCAN+rVV10+SOC single point with band energies, 2 runs (16 atoms, 3×3×3 k-mesh): 15 s (bands at 7 k-points) and 16 s (with a search for the band edges over many further k-points) on 16 vCPUs (AMD EPYC).", "Together these used 26 vCPU-minutes."]}}